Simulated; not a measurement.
{"formula": "LaFe4Cm3O12", "space_group": "Pm", "property": "refractive index and optical absorption", "method": {"name": "r²SCAN+U by independent particles, moved to HSE06's gap, without excitons, local fields, phonons or spin–orbit coupling", "program": "dft", "known_error": "We have no test on magnets, and in our tests on 54 other crystals with direct gaps over 1.2 eV, it missed the refractive index measured below the gap by 3% on average."}, "notes": ["Spin–orbit coupling, which is left out, narrows the band gap by an estimated 0.44 eV, and may move the onsets by as much.", "The onsets share the error of HSE06's gap. We have no test on such magnets, and in our tests on four magnetic dioxides of actinides HSE06 missed the measured gap by 0.3 eV on average.", "Coordinates of k are in the reciprocal axes of the conventional cell.", "The remaining notes are on the crystal's structure and ground state.", "Nearly all the compounds of Cm from which the hull is built are copies of like elements' compounds, so a missing competing phase is likelier than usual.", "In our tests on oxides, the gap in r²SCAN with a U missed measured ones by 0.5 eV on average, and was about as often too wide as too narrow.", "With spin–orbit coupling a gap in r²SCAN+U is usually too narrow, so it needn't be nearer the real one than the gap without.", "r²SCAN+U can choose the wrong magnetic order, or give one to a crystal that really has none."], "structure": {"cell": {"a": 5.457, "b": 7.793, "c": 5.619, "beta": 90.14}, "sites": [["La", "1a", 0.0027, 0, 0.0074], ["Fe", "2c", 0.0107, 0.2515, 0.5532], ["Fe", "2c", 0.5135, 0.2521, 0.0508], ["Cm", "1a", 0.5258, 0, 0.4982], ["Cm", "1b", 0.0267, 0.5, 0.1078], ["Cm", "1b", 0.4987, 0.5, 0.6043], ["O", "1a", 0.1057, 0, 0.5708], ["O", "1a", 0.4338, 0, 0.0783], ["O", "1b", 0.6075, 0.5, 0.0213], ["O", "1b", 0.9181, 0.5, 0.5254], ["O", "2c", 0.2162, 0.3004, 0.8465], ["O", "2c", 0.3043, 0.3003, 0.3438], ["O", "2c", 0.7131, 0.2027, 0.7532], ["O", "2c", 0.8035, 0.2063, 0.2606]], "relaxed_in": "r²SCAN+U (U = 2.5 eV on Fe)", "starting_structure": "a guess, made by putting other elements into another crystal's structure, with its cell estimated from like compounds, by learned potentials and a fit to DFT's volumes"}, "values": {"refractive_index_at_long_wavelengths": 2.28, "electronic_permittivity": 5.2, "refractive_index_at_589_nm": 2.37, "refractive_index_at_589_nm_by_polarisation": {"along b": 2.35, "at 31° from a": 2.38, "at 31° from c": 2.38}, "birefringence_at_long_wavelengths": 0.026, "birefringence_at_589_nm": 0.03, "abbe_number": 18, "onset_of_direct_absorption_at_1_per_μm_eV": 3.67, "onset_above_band_gap_eV": 0.03, "onset_of_direct_absorption_at_10_per_μm_eV": 3.84, "direct_absorption_at_589_nm_per_μm": 0, "efficiency_of_an_ideal_solar_cell_0.5_μm_thick_by_direct_absorption_percent": 0.7}, "ground_state": {"method": "r²SCAN+U", "program": "dft", "energy_above_hull_meV_per_atom": 3, "magnetic_order": "ferrimagnetic"}, "notes_on_the_results": {"notes": ["Every transition is moved up by 1.04 eV, which makes the least direct gap 3.64 eV, as in HSE06. That is also its band gap.", "The transition across r²SCAN+U's least direct gap, at the zone-boundary point k = (0.5, 0.5, 0), is weak: its Kane energy 2|p|²/m is 0.41 eV, as a mean over polarisations. That is summed over the 2 transitions within about 0.03 eV of the lowest. The first transition at that point whose mean Kane energy is 1 eV or more lies 1.25 eV higher.", "Some polarisation reaches 1 per μm at 3.65 eV, and at 3.74 eV all of them do, a spread of 0.09 eV. The first polarisation lies nearly perpendicular to the ab plane and the last at 4° from a, 89° apart.", "Up to 11 eV, the mean ε₂, smoothed by 0.1 eV, has peaks of 3.5 at 4.1 eV, 6.3 at 5.1 eV, 4.6 at 7.9 eV and 5.3 at 10.2 eV.", "In a magnet one shift for all transitions is crude, and those within an ion's own shell, which colour many such crystals, are missing. Its magnetic order, with its orbitals, has less symmetry than the given structure, and so adds to any difference between polarisations. Domains, or warmth, would average that part out. If p, d or f levels of Cm form a band edge, spin–orbit coupling mixes them, which can brighten a weak or forbidden transition, though not one that parity forbids, and can shrink the spread between polarisations. r²SCAN+U misplaces the f levels of La and Cm, so the transitions from or to them are unreliable."]}, "run_times": {"this_property": ["HSE06 single point with band energies (20 atoms, 36 k-points, bands at 10 k-points, spin-polarised): 33 min on 16 vCPUs (Intel Xeon).", "r²SCAN+U single point with independent-particle optics, 2 runs (20 atoms, 168 k-points, spin-polarised): 1.8 min (1 k-point for the optics, 99 empty bands) and 29 min (123 empty bands, k·p interpolation between the k-points) on 16 vCPUs.", "Together these used 17 vCPU-hours."]}}